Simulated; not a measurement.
{"material": "Ti₃Ir on GaSb(001)", "family": "metallic compounds on III–V and II–VI semiconductors", "design": {"semiconductor": "GaSb", "face": "(001)", "contact": "Ti3Ir"}, "name": "Ti₃Ir on GaSb(001)", "semiconductor": "GaSb", "semiconductor_face": "(001)", "contact": "Ti3Ir", "contact_structure": "relaxed from COD 1537950", "contact_space_group": "Pm-3n", "spin": "none, so any magnetic order is left out", "terminating_element": null, "segregated_element": null, "method": "Periodic cells of alternating semiconductor and contact, each with two interfaces and its own orientation of the contact, which takes the strain. The learned potential PET-MAD chose each cell's endings and arrangement. Our DFT code then relaxed all but the semiconductor's middle in r²SCAN (PAW, 480 eV). A barrier joins r²SCAN's Fermi level to the bulk's HSE06 band edges through the electrostatic potential in that middle, with spin–orbit coupling in the valence edge. It and the interface energy are means of the cell's two interfaces. The interface energy is against the bulk semiconductor and the strained contact, whose strain energy is the learned potential's, at the chemical potentials given, which are in the middle of any range that is left free, and against the pure element for any added atoms. That with no reservoir has each cell at the potentials that favour it least, of those that the two crystals allow. A relaxation has settled once its forces are under 0.12 eV/Å and the next step promises under 0.03 eV, or once they are under 0.35 eV/Å and two steps have gained under 0.03 eV.", "check_against_measurements": {"summary": "This method failed its comparison with measurements on such contacts. Against 47 published barriers of cleanly laid contacts on III–V crystals, nearly all pure metals and two on an antimony-covered face, it was 0.30 eV off (root mean square), and 0.19 eV too low on average. The difference between two contacts on one crystal was 0.22 eV off, which is worse than the 0.17 eV of predicting none, though the difference between two semiconductors under one metal did beat that. These compounds, the ordered alloys and interface energies are unchecked. So these values are this method's, and aren't known to be a real contact's.", "properties": {}}, "notes": ["every interface is clean and at 0 K; the search lets the outer 3 to 4 Å of each crystal mix, which for a reactive metal can take up most or all of the contact, as that may be only 11 Å thick", "the search is short and can miss the lowest arrangement, and the barriers have no image lowering or band bending", "the k-mesh is shifted to leave out the zone's centre, so states at a band's very edge aren't sampled; a negative barrier means that the Fermi level lies in the band, and its size is rough", "VASP supplied the band edges' small steps from the k-mesh to the true extrema, and the spin–orbit shift"], "caution": "Some of these results are doubtful; see the notes after them.", "electron_barrier_eV": 0.44, "hole_barrier_eV": 0.1, "hse06_band_gap_eV": 0.54, "interface_energy_J_per_m2": 0.37, "interface_energy_with_no_reservoir_J_per_m2": 0.8, "values_are": "means over the cells", "cells_without_a_result": 0, "barrier_standard_error_eV": 0.1, "barrier_standard_error_is": "from the 0.14 eV by which such a contact's cells usually scatter", "chemical_potentials_against_the_elements_eV": {"Ga": -0.23, "Sb": -0.23, "Ti": -0.41, "Ir": -1.24}, "cells": [{"contact_face": "(110)", "contact_strains_percent": [6.3, 0.2], "area_angstrom2": 112.8, "formula": "Ga47Ir18Sb54Ti74", "electron_barrier_eV": 0.46, "hole_barrier_eV": 0.07, "interface_energy_J_per_m2": 0.13, "k_mesh": [4, 2, 1], "largest_force_eV_per_angstrom": 0.037, "relaxation_settled": true, "thickest_mixed_layer_angstrom": 1.3, "contact_atoms": 92, "contact_atoms_over_3.6_angstrom_from_the_semiconductors": 54, "structure_from_the_learned_potential": {"lattice_angstrom": [[8.672, 0.0, 0.0], [0.0, 13.008, 0.0], [-1.459, 6.484, 38.818]], "species": ["Ir", "Ir", "Ir", "Ir", "Ir", "Ir", "Ti", "Ti", "Ti", "Ti", "Ti", "Ti", "Ti", "Ti", "Ti", "Ti", "Ti", "Ti", "Ti", "Ti", "Ti", "Ti", "Ti", "Ti", "Sb", "Sb", "Sb", "Sb", "Sb", "Sb", "Ti", "Ti", "Ga", "Ga", "Ga", "Ga", "Ga", "Ga", "Sb", "Sb", "Sb", "Sb", "Sb", "Sb", "Ga", "Ga", "Ga", "Ga", "Ga", "Ga", "Sb", "Sb", "Sb", "Sb", "Sb", "Sb", "Ga", "Ga", "Ga", "Ga", "Ga", "Ga", "Sb", "Sb", "Sb", "Sb", "Sb", "Sb", "Ga", "Ga", "Ga", "Ga", "Ga", "Ga", "Sb", "Sb", "Sb", "Sb", "Sb", "Sb", "Ga", "Ga", "Ga", "Ga", "Ga", "Ga", "Sb", "Sb", "Sb", "Sb", "Sb", "Sb", "Ga", "Ga", "Ga", "Ga", "Ga", "Ga", "Sb", "Sb", "Sb", "Sb", "Sb", "Sb", "Ga", "Ga", "Ga", "Ga", "Ga", "Ga", "Sb", "Sb", "Sb", "Sb", "Sb", "Sb", "Ga", "Ga", "Ga", "Ga", "Ga", "Sb", "Sb", "Sb", "Sb", "Sb", "Sb", "Ti", "Ti", "Ti", "Ti", "Ti", "Ti", "Ti", "Ti", "Ti", "Ti", "Ti", "Ti", "Ti", "Ti", "Ti", "Ti", "Ti", "Ti", "Ir", "Ir", "Ir", "Ir", "Ir", "Ir", "Ti", "Ti", "Ti", "Ti", "Ti", "Ti", "Ti", "Ti", "Ti", "Ti", "Ti", "Ti", "Ti", "Ti", "Ti", "Ti", "Ti", "Ti", "Ir", "Ir", "Ir", "Ir", "Ir", "Ir", "Ti", "Ti", "Ti", "Ti", "Ti", "Ti", "Ti", "Ti", "Ti", "Ti", "Ti", "Ti", "Ti", "Ti", "Ti", "Ti", "Ti", "Ti"], "cartesian_positions_angstrom": [[6.538, 6.515, -17.121], [2.155, 6.516, -17.123], [0.754, 2.166, -17.091], [7.94, 10.862, -17.096], [3.634, 10.861, -17.089], [5.061, 2.173, -17.079], [2.89, 3.749, -16.369], [5.797, 9.281, -16.368], [8.61, 8.064, -16.33], [0.081, 4.968, -16.32], [5.66, 12.402, -16.247], [3.024, 0.628, -16.246], [4.341, 6.517, -15.608], [8.675, 13.022, -15.566], [7.182, 2.202, -15.526], [1.501, 10.83, -15.54], [5.817, 4.344, -15.532], [2.868, 8.687, -15.538], [7.26, 10.523, -14.569], [1.423, 2.509, -14.565], [7.134, 6.765, -14.395], [1.548, 6.266, -14.387], [4.276, 11.243, -14.069], [4.405, 1.787, -14.065], [3.483, 4.4, -13.806], [5.2, 8.632, -13.808], [6.573, 0.053, -13.67], [2.106, 12.971, -13.672], [8.226, 4.292, -13.634], [0.459, 8.74, -13.639], [2.851, 8.604, -12.551], [5.832, 4.413, -12.551], [2.976, 6.182, -11.718], [5.656, 6.837, -11.732], [2.932, 2.055, -11.672], [5.74, 10.963, -11.663], [5.747, 1.934, -11.546], [2.923, 11.084, -11.55], [6.412, 8.805, -10.096], [2.26, 4.205, -10.087], [6.456, 4.289, -9.962], [2.215, 8.729, -9.961], [6.41, 12.964, -9.93], [2.272, 0.058, -9.932], [8.613, 8.706, -8.54], [0.053, 4.304, -8.534], [0.004, 0.002, -8.498], [4.368, 8.698, -8.41], [4.307, 4.314, -8.406], [4.34, 13.008, -8.306], [4.339, 2.186, -6.843], [4.336, 6.507, -6.904], [4.334, 10.824, -6.843], [0.008, 2.167, -6.929], [0.0, 6.506, -6.98], [-0.006, 10.843, -6.932], [6.504, 10.84, -5.366], [6.504, 2.168, -5.366], [6.504, 6.504, -5.366], [2.168, 10.84, -5.366], [2.168, 2.168, -5.366], [2.168, 6.504, -5.366], [6.504, 13.008, -3.833], [6.504, 4.336, -3.833], [6.504, 8.672, -3.833], [2.168, 13.008, -3.833], [2.168, 4.336, -3.833], [2.168, 8.672, -3.833], [0.0, 8.672, -2.3], [0.0, 0.0, -2.3], [0.0, 4.336, -2.3], [4.336, 8.672, -2.3], [4.336, 0.0, -2.3], [4.336, 4.336, -2.3], [0.0, 10.84, -0.766], [0.0, 2.168, -0.766], [0.0, 6.504, -0.766], [4.336, 10.84, -0.766], [4.336, 2.168, -0.766], [4.336, 6.504, -0.766], [2.168, 6.504, 0.766], [2.168, 10.84, 0.766], [2.168, 2.168, 0.766], [6.504, 6.504, 0.766], [6.504, 10.84, 0.766], [6.504, 2.168, 0.766], [2.168, 8.672, 2.3], [2.168, 13.008, 2.3], [2.168, 4.336, 2.3], [6.504, 8.672, 2.3], [6.504, 13.008, 2.3], [6.504, 4.336, 2.3], [4.336, 4.336, 3.833], [4.336, 8.672, 3.833], [4.336, 0.0, 3.833], [0.0, 4.336, 3.833], [0.0, 8.672, 3.833], [0.0, 0.0, 3.833], [4.336, 6.504, 5.366], [4.336, 10.84, 5.366], [4.336, 2.168, 5.366], [0.0, 6.504, 5.366], [0.0, 10.84, 5.366], [0.0, 2.168, 5.366], [6.521, 2.258, 6.933], [6.521, 6.429, 6.924], [6.511, 10.82, 6.893], [2.15, 2.244, 6.922], [2.151, 6.41, 6.933], [2.16, 10.858, 6.893], [2.279, 8.664, 8.356], [6.401, 13.012, 8.359], [1.855, 0.037, 8.402], [6.822, 8.636, 8.407], [6.185, 4.366, 8.585], [2.465, 4.3, 8.591], [8.661, 4.329, 9.444], [4.109, 12.988, 9.744], [4.565, 8.701, 9.753], [0.367, 9.104, 10.191], [8.312, 12.56, 10.195], [7.998, 2.154, 11.287], [0.693, 6.514, 11.292], [3.817, 2.243, 11.35], [4.877, 6.433, 11.356], [6.251, 10.823, 11.38], [2.442, 10.85, 11.374], [7.104, 4.784, 11.766], [1.584, 3.885, 11.754], [7.196, 8.179, 12.011], [1.492, 0.488, 12.011], [4.502, 12.691, 12.387], [4.193, 8.987, 12.396], [0.013, 10.837, 12.828], [5.895, 2.216, 13.259], [1.325, 8.66, 13.212], [7.371, 0.011, 13.212], [2.791, 6.454, 13.264], [4.348, 4.337, 13.259], [8.528, 5.853, 13.885], [0.159, 2.82, 13.88], [2.87, 1.6, 13.953], [5.821, 7.07, 13.961], [2.862, 11.429, 14.019], [5.829, 10.243, 14.025], [7.916, 8.647, 14.727], [0.781, 13.024, 14.722], [2.149, 4.325, 14.742], [6.538, 4.348, 14.747], [5.105, -0.002, 14.81], [3.585, 8.664, 14.819], [1.462, 10.302, 15.677], [4.38, 5.997, 15.746], [7.364, 1.642, 15.714], [1.319, 7.029, 15.72], [4.298, 2.677, 15.736], [7.228, 11.368, 15.674], [8.664, 4.335, 16.459], [2.876, 13.001, 16.5], [5.802, 8.669, 16.513], [7.216, 6.496, 16.61], [1.464, 2.18, 16.594], [4.342, 10.837, 16.612], [8.631, 9.204, 17.332], [2.83, 4.873, 17.332], [5.734, 0.497, 17.303], [2.944, 8.169, 17.322], [5.839, 3.8, 17.335], [0.048, 12.462, 17.327], [5.059, 6.502, 18.251], [7.952, 2.16, 18.221], [2.167, 10.832, 18.23], [0.722, 6.499, 18.237], [3.61, 2.168, 18.229], [6.519, 10.83, 18.236], [7.294, 8.138, 19.173], [1.478, 3.815, 19.131], [4.386, 12.476, 19.143], [7.164, 4.86, 19.163], [1.381, 0.526, 19.142], [4.302, 9.191, 19.153], [5.767, 2.166, 19.854], [8.674, 10.823, 19.864], [2.889, 6.507, 19.889], [4.323, 4.348, 19.983], [7.218, 13.002, 19.973], [1.453, 8.654, 19.98], [5.706, 7.018, 20.768], [8.588, 2.701, 20.738], [2.824, 11.362, 20.74], [0.069, 5.977, 20.763], [2.946, 1.64, 20.736], [5.855, 10.295, 20.758]]}, "structure_relaxed_in_r2scan": {"lattice_angstrom": [[8.672, 0.0, 0.0], [0.0, 13.008, 0.0], [-1.452, 6.494, 38.741]], "species": ["Ir", "Ir", "Ir", "Ir", "Ir", "Ir", "Ti", "Ti", "Ti", "Ti", "Ti", "Ti", "Ti", "Ti", "Ti", "Ti", "Ti", "Ti", "Ti", "Ti", "Ti", "Ti", "Ti", "Ti", "Sb", "Sb", "Sb", "Sb", "Sb", "Sb", "Ti", "Ti", "Ga", "Ga", "Ga", "Ga", "Ga", "Ga", "Sb", "Sb", "Sb", "Sb", "Sb", "Sb", "Ga", "Ga", "Ga", "Ga", "Ga", "Ga", "Sb", "Sb", "Sb", "Sb", "Sb", "Sb", "Ga", "Ga", "Ga", "Ga", "Ga", "Ga", "Sb", "Sb", "Sb", "Sb", "Sb", "Sb", "Ga", "Ga", "Ga", "Ga", "Ga", "Ga", "Sb", "Sb", "Sb", "Sb", "Sb", "Sb", "Ga", "Ga", "Ga", "Ga", "Ga", "Ga", "Sb", "Sb", "Sb", "Sb", "Sb", "Sb", "Ga", "Ga", "Ga", "Ga", "Ga", "Ga", "Sb", "Sb", "Sb", "Sb", "Sb", "Sb", "Ga", "Ga", "Ga", "Ga", "Ga", "Ga", "Sb", "Sb", "Sb", "Sb", "Sb", "Sb", "Ga", "Ga", "Ga", "Ga", "Ga", "Sb", "Sb", "Sb", "Sb", "Sb", "Sb", "Ti", "Ti", "Ti", "Ti", "Ti", "Ti", "Ti", "Ti", "Ti", "Ti", "Ti", "Ti", "Ti", "Ti", "Ti", "Ti", "Ti", "Ti", "Ir", "Ir", "Ir", "Ir", "Ir", "Ir", "Ti", "Ti", "Ti", "Ti", "Ti", "Ti", "Ti", "Ti", "Ti", "Ti", "Ti", "Ti", "Ti", "Ti", "Ti", "Ti", "Ti", "Ti", "Ir", "Ir", "Ir", "Ir", "Ir", "Ir", "Ti", "Ti", "Ti", "Ti", "Ti", "Ti", "Ti", "Ti", "Ti", "Ti", "Ti", "Ti", "Ti", "Ti", "Ti", "Ti", "Ti", "Ti"], "cartesian_positions_angstrom": [[6.538, 6.509, -17.089], [2.144, 6.52, -17.095], [0.761, 2.178, -17.045], [7.923, 10.849, -17.053], [3.638, 10.862, -17.076], [5.047, 2.166, -17.063], [2.836, 3.692, -16.342], [5.848, 9.335, -16.349], [8.548, 8.028, -16.305], [0.138, 5.0, -16.297], [5.643, 12.379, -16.22], [3.038, 0.65, -16.222], [4.34, 6.515, -15.591], [8.678, 13.016, -15.572], [7.221, 2.215, -15.548], [1.463, 10.813, -15.555], [5.808, 4.345, -15.585], [2.874, 8.682, -15.589], [7.281, 10.545, -14.447], [1.402, 2.481, -14.442], [7.097, 6.752, -14.364], [1.586, 6.276, -14.364], [4.266, 11.238, -14.048], [4.415, 1.788, -14.049], [3.473, 4.389, -13.797], [5.21, 8.64, -13.802], [6.586, 0.085, -13.67], [2.096, 12.939, -13.673], [8.221, 4.307, -13.624], [0.466, 8.724, -13.632], [2.864, 8.574, -12.551], [5.821, 4.444, -12.551], [3.017, 6.166, -11.718], [5.636, 6.856, -11.725], [2.905, 2.039, -11.656], [5.769, 10.983, -11.654], [5.655, 1.916, -11.572], [3.018, 11.103, -11.577], [6.38, 8.81, -10.094], [2.293, 4.205, -10.088], [6.496, 4.234, -9.982], [2.178, 8.782, -9.983], [6.402, 12.987, -9.933], [2.274, 0.032, -9.935], [8.583, 8.709, -8.541], [0.088, 4.303, -8.538], [0.002, 0.002, -8.507], [4.336, 8.717, -8.414], [4.339, 4.296, -8.412], [4.337, 13.01, -8.304], [4.342, 2.18, -6.838], [4.336, 6.507, -6.917], [4.33, 10.831, -6.838], [0.011, 2.166, -6.935], [0.0, 6.507, -6.985], [-0.011, 10.844, -6.936], [6.504, 10.84, -5.366], [6.504, 2.168, -5.366], [6.504, 6.504, -5.366], [2.168, 10.84, -5.366], [2.168, 2.168, -5.366], [2.168, 6.504, -5.366], [6.504, 13.008, -3.833], [6.504, 4.336, -3.833], [6.504, 8.672, -3.833], [2.168, 13.008, -3.833], [2.168, 4.336, -3.833], [2.168, 8.672, -3.833], [0.0, 8.672, -2.3], [0.0, 0.0, -2.3], [0.0, 4.336, -2.3], [4.336, 8.672, -2.3], [4.336, 0.0, -2.3], [4.336, 4.336, -2.3], [0.0, 10.84, -0.766], [0.0, 2.168, -0.766], [0.0, 6.504, -0.766], [4.336, 10.84, -0.766], [4.336, 2.168, -0.766], [4.336, 6.504, -0.766], [2.168, 6.504, 0.766], [2.168, 10.84, 0.766], [2.168, 2.168, 0.766], [6.504, 6.504, 0.766], [6.504, 10.84, 0.766], [6.504, 2.168, 0.766], [2.168, 8.672, 2.3], [2.168, 13.008, 2.3], [2.168, 4.336, 2.3], [6.504, 8.672, 2.3], [6.504, 13.008, 2.3], [6.504, 4.336, 2.3], [4.336, 4.336, 3.833], [4.336, 8.672, 3.833], [4.336, 0.0, 3.833], [0.0, 4.336, 3.833], [0.0, 8.672, 3.833], [0.0, 0.0, 3.833], [4.336, 6.504, 5.366], [4.336, 10.84, 5.366], [4.336, 2.168, 5.366], [0.0, 6.504, 5.366], [0.0, 10.84, 5.366], [0.0, 2.168, 5.366], [6.524, 2.288, 6.925], [6.523, 6.421, 6.917], [6.518, 10.82, 6.888], [2.149, 2.253, 6.916], [2.148, 6.386, 6.924], [2.154, 10.862, 6.888], [2.275, 8.646, 8.332], [6.397, 13.035, 8.333], [1.868, 0.044, 8.399], [6.802, 8.631, 8.399], [6.187, 4.378, 8.611], [2.483, 4.296, 8.61], [8.672, 4.338, 9.467], [4.114, 12.934, 9.748], [4.555, 8.75, 9.752], [0.374, 9.011, 10.175], [8.298, 12.669, 10.178], [7.957, 2.18, 11.349], [0.722, 6.494, 11.351], [3.779, 2.222, 11.38], [4.902, 6.456, 11.384], [6.305, 10.847, 11.4], [2.374, 10.83, 11.395], [7.103, 4.799, 11.78], [1.575, 3.875, 11.776], [7.228, 8.197, 11.968], [1.454, 0.476, 11.959], [4.554, 12.71, 12.381], [4.124, 8.97, 12.388], [0.005, 10.839, 13.064], [5.86, 2.199, 13.319], [1.322, 8.652, 13.256], [7.358, 0.019, 13.254], [2.818, 6.474, 13.322], [4.338, 4.338, 13.328], [8.507, 5.833, 13.925], [0.172, 2.844, 13.922], [2.804, 1.545, 13.96], [5.875, 7.128, 13.97], [2.897, 11.449, 14.018], [5.782, 10.227, 14.024], [7.905, 8.655, 14.777], [0.777, 13.024, 14.769], [2.136, 4.324, 14.768], [6.54, 4.354, 14.764], [5.077, -0.003, 14.816], [3.602, 8.67, 14.827], [1.501, 10.317, 15.707], [4.426, 6.02, 15.764], [7.371, 1.662, 15.736], [1.307, 7.008, 15.743], [4.249, 2.659, 15.752], [7.182, 11.356, 15.712], [8.67, 4.339, 16.496], [2.891, 13.004, 16.521], [5.788, 8.673, 16.541], [7.225, 6.507, 16.612], [1.455, 2.175, 16.601], [4.335, 10.833, 16.648], [8.607, 9.197, 17.298], [2.811, 4.857, 17.297], [5.73, 0.522, 17.295], [2.947, 8.145, 17.318], [5.864, 3.824, 17.282], [0.07, 12.478, 17.288], [5.063, 6.504, 18.235], [7.957, 2.174, 18.209], [2.162, 10.832, 18.216], [0.717, 6.502, 18.225], [3.61, 2.173, 18.21], [6.514, 10.839, 18.226], [7.304, 8.15, 19.162], [1.509, 3.827, 19.15], [4.405, 12.485, 19.142], [7.157, 4.865, 19.15], [1.37, 0.52, 19.135], [4.272, 9.178, 19.169], [5.766, 2.167, 19.794], [8.685, 10.84, 19.813], [2.892, 6.505, 19.87], [4.34, 4.353, 19.905], [7.222, 13.008, 19.894], [1.445, 8.656, 19.91], [5.685, 7.012, 20.723], [8.561, 2.685, 20.692], [2.803, 11.352, 20.686], [0.098, 5.995, 20.72], [2.976, 1.654, 20.684], [5.889, 10.329, 20.697]]}}, {"contact_face": "(100)", "contact_strains_percent": [-3.0, -3.0], "area_angstrom2": 94.0, "formula": "Ga39Ir20Sb45Ti61", "electron_barrier_eV": 0.42, "hole_barrier_eV": 0.12, "interface_energy_J_per_m2": 0.61, "k_mesh": [4, 4, 1], "largest_force_eV_per_angstrom": 0.05, "relaxation_settled": true, "thickest_mixed_layer_angstrom": 1.8, "contact_atoms": 81, "contact_atoms_over_3.6_angstrom_from_the_semiconductors": 47, "structure_from_the_learned_potential": {"lattice_angstrom": [[4.336, 8.672, 0.0], [-8.672, 4.336, 0.0], [4.539, 0.799, 38.849]], "species": ["Ti", "Ti", "Ti", "Ti", "Ir", "Ti", "Ir", "Ir", "Ti", "Ti", "Ir", "Ti", "Ti", "Ti", "Ti", "Ga", "Ga", "Sb", "Ti", "Sb", "Ga", "Sb", "Ti", "Sb", "Sb", "Ti", "Ga", "Ga", "Sb", "Sb", "Sb", "Sb", "Sb", "Ga", "Ga", "Ga", "Ga", "Ga", "Sb", "Sb", "Sb", "Sb", "Sb", "Ga", "Ga", "Ga", "Ga", "Ga", "Sb", "Sb", "Sb", "Sb", "Sb", "Ga", "Ga", "Ga", "Ga", "Ga", "Sb", "Sb", "Sb", "Sb", "Sb", "Ga", "Ga", "Ga", "Ga", "Ga", "Sb", "Sb", "Sb", "Sb", "Sb", "Ga", "Ga", "Ga", "Ga", "Ga", "Sb", "Sb", "Sb", "Sb", "Sb", "Ga", "Ga", "Ga", "Ga", "Ga", "Sb", "Sb", "Sb", "Sb", "Sb", "Ga", "Ga", "Ga", "Sb", "Ti", "Sb", "Sb", "Ga", "Ti", "Ti", "Sb", "Sb", "Ti", "Ti", "Ti", "Ti", "Ir", "Ti", "Ti", "Ir", "Ir", "Ir", "Ti", "Ti", "Ti", "Ti", "Ti", "Ti", "Ti", "Ti", "Ti", "Ti", "Ir", "Ir", "Ir", "Ir", "Ti", "Ti", "Ti", "Ti", "Ti", "Ti", "Ti", "Ti", "Ir", "Ir", "Ir", "Ir", "Ti", "Ti", "Ti", "Ti", "Ti", "Ti", "Ti", "Ti", "Ti", "Ti", "Ti", "Ti", "Ti", "Ti", "Ti", "Ti", "Ir", "Ir", "Ir", "Ir", "Ti", "Ti", "Ti", "Ti"], "cartesian_positions_angstrom": [[-4.44, 10.996, -16.324], [-6.49, 6.596, -16.369], [-0.077, 8.81, -16.197], [-2.229, 4.414, -16.09], [-7.636, 4.613, -15.211], [-3.803, 6.663, -15.042], [-5.602, 8.737, -15.173], [-1.075, 6.517, -15.009], [0.412, 4.084, -15.097], [-4.905, 4.535, -15.051], [-3.317, 2.325, -15.041], [2.712, 8.918, -15.121], [-1.758, 11.024, -15.015], [1.558, 6.561, -15.004], [-2.87, 8.841, -14.854], [-6.455, 6.492, -13.752], [-0.494, 8.913, -13.58], [-4.424, 11.219, -13.563], [-2.39, 4.809, -13.068], [-0.976, 2.295, -13.474], [1.678, 7.985, -12.574], [0.201, 5.69, -12.642], [-5.825, 8.831, -12.661], [-4.493, 3.071, -12.617], [-3.407, 7.406, -12.226], [-2.364, 10.286, -12.039], [-6.176, 6.546, -11.238], [-2.176, 2.465, -11.05], [-6.509, 4.111, -10.178], [2.154, 8.707, -10.056], [-2.168, 4.806, -9.97], [2.25, 4.522, -9.909], [-2.185, 8.836, -9.814], [-4.373, 4.297, -8.53], [-8.598, 4.336, -8.526], [-0.001, 4.355, -8.484], [0.04, 8.614, -8.422], [-4.337, 8.639, -8.3], [0.008, 10.83, -6.927], [-4.356, 6.425, -6.886], [-4.337, 10.875, -6.893], [-0.004, 2.172, -6.951], [0.02, 6.476, -6.877], [2.168, 6.504, -5.366], [-2.168, 2.168, -5.366], [-2.168, 6.504, -5.366], [-2.168, 10.84, -5.366], [-6.504, 6.504, -5.366], [2.168, 8.672, -3.833], [-2.168, 4.336, -3.833], [-2.168, 8.672, -3.833], [-6.504, 4.336, -3.833], [-6.504, 8.672, -3.833], [-4.336, 8.672, -2.3], [0.0, 0.0, -2.3], [0.0, 4.336, -2.3], [0.0, 8.672, -2.3], [-4.336, 4.336, -2.3], [-4.336, 10.84, -0.766], [0.0, 2.168, -0.766], [0.0, 6.504, -0.766], [0.0, 10.84, -0.766], [-4.336, 6.504, -0.766], [-2.168, 6.504, 0.766], [-2.168, 10.84, 0.766], [-6.504, 6.504, 0.766], [2.168, 6.504, 0.766], [-2.168, 2.168, 0.766], [-2.168, 8.672, 2.3], [-6.504, 4.336, 2.3], [-6.504, 8.672, 2.3], [2.168, 8.672, 2.3], [-2.168, 4.336, 2.3], [0.0, 4.336, 3.833], [0.0, 8.672, 3.833], [-4.336, 4.336, 3.833], [-4.336, 8.672, 3.833], [0.0, 0.0, 3.833], [0.0, 6.504, 5.366], [0.0, 10.84, 5.366], [-4.336, 6.504, 5.366], [-4.336, 10.84, 5.366], [0.0, 2.168, 5.366], [-6.502, 6.608, 6.878], [2.142, 6.583, 6.965], [-2.162, 2.056, 6.904], [-2.154, 6.563, 6.937], [-2.159, 10.7, 6.889], [-6.553, 4.325, 8.209], [-2.004, 4.295, 8.363], [1.85, 8.698, 8.558], [1.741, 4.342, 8.531], [-1.952, 8.661, 8.626], [-4.458, 8.708, 9.351], [4.238, 8.593, 9.588], [-4.406, 4.33, 9.635], [0.299, 6.516, 10.922], [-2.149, 4.942, 11.038], [-4.422, 6.615, 11.145], [-4.052, 10.783, 11.155], [0.111, 3.676, 11.216], [-6.215, 9.158, 11.823], [-1.904, 7.862, 11.893], [-4.153, 2.888, 11.988], [0.158, 0.984, 12.043], [-1.495, 3.104, 13.43], [-2.491, 11.733, 13.46], [-5.812, 5.302, 13.493], [-0.393, 5.292, 13.464], [-3.09, 5.308, 13.448], [0.744, 7.432, 13.536], [1.81, 9.573, 13.519], [1.257, 3.154, 13.54], [3.405, 7.386, 13.544], [-0.894, 9.564, 13.602], [-3.626, 9.591, 13.653], [-4.678, 7.458, 13.746], [-1.976, 7.4, 14.683], [2.32, 5.265, 14.671], [-4.164, 3.143, 14.777], [0.164, 0.907, 14.773], [0.166, 9.072, 16.074], [-4.189, 11.246, 16.058], [-2.022, 4.723, 16.015], [-6.38, 6.88, 16.093], [0.169, 6.344, 16.048], [-4.178, 8.53, 16.124], [-1.999, 2.011, 16.053], [-6.346, 4.182, 16.059], [-1.986, 10.157, 16.093], [2.34, 7.97, 16.077], [-4.185, 5.789, 16.109], [0.156, 3.62, 16.024], [-2.013, 7.428, 17.352], [2.298, 5.271, 17.363], [-4.162, 3.104, 17.39], [0.156, 0.923, 17.395], [-0.921, 9.607, 18.656], [3.403, 7.431, 18.683], [-3.09, 5.27, 18.652], [1.236, 3.105, 18.674], [0.701, 7.433, 18.66], [-3.666, 9.616, 18.65], [-1.451, 3.087, 18.662], [-5.813, 5.26, 18.676], [1.806, 9.609, 18.676], [-2.553, 11.775, 18.673], [-0.385, 5.268, 18.648], [-4.747, 7.45, 18.655], [-1.996, 7.44, 19.891], [2.288, 5.284, 19.995], [-4.172, 3.102, 19.937], [0.169, 0.909, 19.992], [0.188, 9.087, 21.231], [-4.23, 11.221, 21.34], [-2.03, 4.726, 21.248], [-6.361, 6.921, 21.256], [0.189, 6.34, 21.261], [-4.193, 8.534, 21.2], [-2.009, 2.017, 21.295], [-6.366, 4.191, 21.286], [-2.021, 10.145, 21.226], [2.348, 7.971, 21.322], [-4.162, 5.839, 21.231], [0.164, 3.614, 21.296]]}, "structure_relaxed_in_r2scan": {"lattice_angstrom": [[4.336, 8.672, 0.0], [-8.672, 4.336, 0.0], [4.497, 0.825, 38.806]], "species": ["Ti", "Ti", "Ti", "Ti", "Ir", "Ti", "Ir", "Ir", "Ti", "Ti", "Ir", "Ti", "Ti", "Ti", "Ti", "Ga", "Ga", "Sb", "Ti", "Sb", "Ga", "Sb", "Ti", "Sb", "Sb", "Ti", "Ga", "Ga", "Sb", "Sb", "Sb", "Sb", "Sb", "Ga", "Ga", "Ga", "Ga", "Ga", "Sb", "Sb", "Sb", "Sb", "Sb", "Ga", "Ga", "Ga", "Ga", "Ga", "Sb", "Sb", "Sb", "Sb", "Sb", "Ga", "Ga", "Ga", "Ga", "Ga", "Sb", "Sb", "Sb", "Sb", "Sb", "Ga", "Ga", "Ga", "Ga", "Ga", "Sb", "Sb", "Sb", "Sb", "Sb", "Ga", "Ga", "Ga", "Ga", "Ga", "Sb", "Sb", "Sb", "Sb", "Sb", "Ga", "Ga", "Ga", "Ga", "Ga", "Sb", "Sb", "Sb", "Sb", "Sb", "Ga", "Ga", "Ga", "Sb", "Ti", "Sb", "Sb", "Ga", "Ti", "Ti", "Sb", "Sb", "Ti", "Ti", "Ti", "Ti", "Ir", "Ti", "Ti", "Ir", "Ir", "Ir", "Ti", "Ti", "Ti", "Ti", "Ti", "Ti", "Ti", "Ti", "Ti", "Ti", "Ir", "Ir", "Ir", "Ir", "Ti", "Ti", "Ti", "Ti", "Ti", "Ti", "Ti", "Ti", "Ir", "Ir", "Ir", "Ir", "Ti", "Ti", "Ti", "Ti", "Ti", "Ti", "Ti", "Ti", "Ti", "Ti", "Ti", "Ti", "Ti", "Ti", "Ti", "Ti", "Ir", "Ir", "Ir", "Ir", "Ti", "Ti", "Ti", "Ti"], "cartesian_positions_angstrom": [[-4.402, 11.001, -16.266], [-6.478, 6.632, -16.32], [-0.002, 8.813, -16.126], [-2.211, 4.384, -16.123], [-7.564, 4.618, -15.188], [-3.733, 6.588, -15.076], [-5.584, 8.737, -15.133], [-1.042, 6.504, -15.037], [0.367, 4.132, -15.086], [-4.905, 4.528, -15.061], [-3.247, 2.318, -15.042], [2.844, 8.982, -15.115], [-1.691, 11.028, -15.063], [1.647, 6.591, -14.987], [-2.93, 8.842, -14.824], [-6.451, 6.528, -13.738], [-0.595, 8.784, -13.496], [-4.356, 11.243, -13.535], [-2.428, 4.828, -13.036], [-0.964, 2.353, -13.35], [1.73, 8.094, -12.616], [0.186, 5.743, -12.623], [-5.84, 8.92, -12.646], [-4.493, 3.038, -12.652], [-3.428, 7.436, -12.272], [-2.35, 10.26, -11.97], [-6.18, 6.548, -11.26], [-2.246, 2.53, -10.988], [-6.514, 4.108, -10.188], [2.139, 8.751, -10.049], [-2.202, 4.889, -9.944], [2.208, 4.526, -9.915], [-2.197, 8.786, -9.773], [-4.389, 4.294, -8.521], [-8.606, 4.337, -8.525], [-0.033, 4.334, -8.48], [0.05, 8.616, -8.394], [-4.379, 8.615, -8.305], [0.003, 10.834, -6.915], [-4.366, 6.417, -6.872], [-4.339, 10.865, -6.902], [-0.005, 2.158, -6.941], [0.017, 6.462, -6.876], [2.168, 6.504, -5.366], [-2.168, 2.168, -5.366], [-2.168, 6.504, -5.366], [-2.168, 10.84, -5.366], [-6.504, 6.504, -5.366], [2.168, 8.672, -3.833], [-2.168, 4.336, -3.833], [-2.168, 8.672, -3.833], [-6.504, 4.336, -3.833], [-6.504, 8.672, -3.833], [-4.336, 8.672, -2.3], [0.0, 0.0, -2.3], [0.0, 4.336, -2.3], [0.0, 8.672, -2.3], [-4.336, 4.336, -2.3], [-4.336, 10.84, -0.766], [0.0, 2.168, -0.766], [0.0, 6.504, -0.766], [0.0, 10.84, -0.766], [-4.336, 6.504, -0.766], [-2.168, 6.504, 0.766], [-2.168, 10.84, 0.766], [-6.504, 6.504, 0.766], [2.168, 6.504, 0.766], [-2.168, 2.168, 0.766], [-2.168, 8.672, 2.3], [-6.504, 4.336, 2.3], [-6.504, 8.672, 2.3], [2.168, 8.672, 2.3], [-2.168, 4.336, 2.3], [0.0, 4.336, 3.833], [0.0, 8.672, 3.833], [-4.336, 4.336, 3.833], [-4.336, 8.672, 3.833], [0.0, 0.0, 3.833], [0.0, 6.504, 5.366], [0.0, 10.84, 5.366], [-4.336, 6.504, 5.366], [-4.336, 10.84, 5.366], [0.0, 2.168, 5.366], [-6.494, 6.606, 6.879], [2.142, 6.588, 6.972], [-2.161, 2.049, 6.893], [-2.162, 6.549, 6.941], [-2.164, 10.702, 6.883], [-6.545, 4.326, 8.207], [-1.926, 4.274, 8.366], [1.829, 8.705, 8.57], [1.705, 4.322, 8.558], [-2.001, 8.654, 8.622], [-4.491, 8.752, 9.397], [4.233, 8.607, 9.585], [-4.381, 4.356, 9.608], [0.25, 6.573, 10.886], [-2.186, 5.001, 11.018], [-4.463, 6.634, 11.177], [-3.984, 10.811, 11.142], [0.104, 3.744, 11.229], [-6.193, 9.252, 11.804], [-1.937, 7.92, 11.798], [-4.118, 2.916, 12.004], [0.143, 0.993, 12.056], [-1.474, 3.15, 13.392], [-2.473, 11.738, 13.501], [-5.831, 5.294, 13.56], [-0.382, 5.338, 13.478], [-3.108, 5.337, 13.42], [0.747, 7.435, 13.532], [1.811, 9.591, 13.65], [1.288, 3.151, 13.505], [3.393, 7.413, 13.484], [-0.884, 9.574, 13.59], [-3.606, 9.663, 13.649], [-4.687, 7.476, 13.822], [-1.974, 7.47, 14.638], [2.318, 5.284, 14.636], [-4.137, 3.173, 14.752], [0.149, 0.896, 14.76], [0.17, 9.081, 16.091], [-4.209, 11.242, 16.042], [-2.0, 4.754, 15.96], [-6.392, 6.881, 16.109], [0.156, 6.351, 16.04], [-4.174, 8.55, 16.123], [-2.0, 2.033, 16.046], [-6.353, 4.185, 16.064], [-1.976, 10.187, 16.084], [2.317, 7.972, 16.109], [-4.17, 5.814, 16.131], [0.144, 3.633, 15.971], [-1.994, 7.453, 17.315], [2.292, 5.261, 17.335], [-4.162, 3.128, 17.339], [0.134, 0.937, 17.356], [-0.924, 9.635, 18.654], [3.4, 7.448, 18.676], [-3.08, 5.282, 18.626], [1.212, 3.104, 18.651], [0.725, 7.444, 18.681], [-3.662, 9.628, 18.666], [-1.466, 3.101, 18.64], [-5.829, 5.284, 18.649], [1.777, 9.638, 18.681], [-2.569, 11.786, 18.665], [-0.384, 5.283, 18.604], [-4.729, 7.434, 18.606], [-1.96, 7.486, 19.908], [2.308, 5.296, 19.977], [-4.189, 3.113, 19.95], [0.14, 0.928, 20.007], [0.183, 9.115, 21.247], [-4.212, 11.227, 21.336], [-2.022, 4.751, 21.195], [-6.36, 6.912, 21.195], [0.185, 6.371, 21.211], [-4.199, 8.518, 21.207], [-2.026, 2.041, 21.292], [-6.354, 4.226, 21.265], [-2.045, 10.18, 21.237], [2.352, 7.996, 21.315], [-4.14, 5.846, 21.144], [0.143, 3.647, 21.267]]}}], "notes_on_the_results": {"notes": ["in cells 1 and 2 the two interfaces together are rich in the semiconductor's anions, as the search could choose among a face's endings and add atoms; a real contact with fewer to draw on could have another barrier", "in 1 of its 2 cells the two crystals have mixed, so the interface isn't abrupt: the barrier there is that of the mixed layer found, and not of the contact's own crystal and face, and the interface energy includes the heat of that reaction, as far as this thin cell and short search let it go", "the search could add or remove atoms at the chemical potentials given, as if from a reservoir, and the interface energy includes what that gained; had the two crystals been their only source, with pure elements left over, the same cells would give 0.80 J/m², or less if those elements reacted in turn", "the calculated gap is 0.2 to 0.4 eV narrower than the measured one"]}, "run_times": ["structure search with the learned potential PET-MAD, 2 runs (165 to 193 atoms): 1,024 to 1,228 s each on 16 vCPUs (AMD EPYC).", "r²SCAN relaxation in our DFT code (193 atoms): 432 s on 60 vCPUs (Intel Xeon).", "r²SCAN single point in our DFT code (193 atoms): 846 s on 60 vCPUs (Intel Xeon).", "r²SCAN relaxation in our DFT code (165 atoms): 371 s on 16 vCPUs (AMD EPYC).", "r²SCAN single point in our DFT code (165 atoms): 228 s on 60 vCPUs (Intel Xeon)."]}